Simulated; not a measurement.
{"property": "migration barrier of a dopant or an impurity", "host": "ZnO", "host_structure": "wurtzite", "guest": "Co", "defect": "interstitial Co", "charge": 2, "unpaired_electrons": 3, "choice_of_charge": "A rough first look in r²SCAN tried the charges +3, +2, +1 and 0. This one was taken as the lowest of those over part of the gap. It needn't be the stable one at a given Fermi level.", "definition": "The highest point of the lowest path that was found on which the guest can travel without end in at least one direction, counted from the defect's lowest form (a form is a relaxed local minimum), at a fixed charge and spin. As for diffusion in equilibrium, the path needn't pass through that form, though a guest that starts there has to get out of it first. The guest may take a host atom's site while that atom stays beside it (within 3.3 Å for the lowest form, unless the path has a lower one, and about 4.7 Å on the way, or 0.3 Å more in the larger cell). It leaves out the energy to form the defect, and any trapping at others.", "method": "Plane-wave PAW DFT in our DFT code, on the host's r²SCAN lattice, with the supercell fixed and all atoms free. Forms were relaxed from many starts and joined by climbing-image elastic bands, in r²SCAN at 420 eV, in 96 sites with one mean-value k-point. The search then went on from its low forms and hops in 300 sites with one mean-value k-point. In all it took 124 relaxations and 118 bands in r²SCAN. r²SCAN's barrier is from single points on the deciding structures, at 520 eV with 2×2×2 k-points. HSE06's adds to each of those the change from r²SCAN to HSE06 in the 96-site cell, where both relaxed the forms and the bands. HSE06 had no search of its own. The number of unpaired electrons was held, and a path on which it changes could be lower. A charged cell has a uniform background, and no correction, which would nearly cancel in a barrier. There is no zero-point, thermal, spin–orbit or added dispersion term.", "known_errors": "Against measured barriers of interstitials, r²SCAN missed 13 in covalent semiconductors, mostly silicon, by 0.11 eV on average (at worst 0.75 too low); 5 of H, Li and He in TiO₂, SnO₂ and In₂O₃ by 0.42 eV on average (at worst 1.15 too low); and 10 loosely measured ones, most in nitrides, by 0.43 eV on average (at worst 1.15 too low). HSE06 did about as well. None was of a halogen or in HfO₂, ZrO₂ or Al₂O₃, and a measured barrier can include trapping or be along a harder direction. The search can miss a lower form or path. A second one, with other random starts and twice the effort, moved 3 of 97 barriers by over 0.1 eV. VASP, on the same structures, came within 0.02 eV of 18 r²SCAN barriers of closed-shell defects in hosts with a gap, on average, and 0.11 at worst.", "migration_barrier_eV": {"r2SCAN": 0.56, "HSE06": 0.7}, "r2SCAN_barrier_is_for_travel": "within the (0 0 1) plane", "directions": {"about": "These are r²SCAN's as relaxed, and those by extent count from form A. Directions and planes are in the conventional cell, and stand for their equivalents, which together may span more dimensions than one path does. All but the lowest had a lighter search, and so are upper bounds.", "r2SCAN_barriers_by_extent_of_travel_eV": {"within the (0 0 1) plane": 0.56, "in all three dimensions": 0.71}}, "path": {"about": "Structures and energies here are r²SCAN's as relaxed, before the final single points, and energies count from form A. A letter stands for all of a form's copies by symmetry, and a hop may be taken either way. Up to five of the lowest forms are listed, with those on the path. Other atoms than those named may lie well off their sites.", "forms": {"A": {"r2SCAN_energy_eV": 0.0, "is": "Co between the sites. Nearest to the guest are 3 O at 2.04 Å, 3 O at 2.28 to 2.29 Å and 3 Zn at 2.41 Å."}, "B": {"r2SCAN_energy_eV": 0.1, "is": "Co between the sites. Nearest to the guest are 1 O at 1.94 Å and 4 O at 2.14 to 2.20 Å."}, "C": {"r2SCAN_energy_eV": 0.2, "is": "Co 0.9 Å from a site of Zn, with a displaced Zn atom 2.5 Å from it. Nearest to the guest are 4 O at 1.86 to 2.12 Å."}, "D": {"r2SCAN_energy_eV": 0.21, "is": "Co on a site of Zn, with a displaced Zn atom 2.6 Å from it. Nearest to the guest are 4 O at 1.92 to 2.07 Å."}, "E": {"r2SCAN_energy_eV": 0.22, "is": "Co on a site of Zn, with a displaced Zn atom 2.6 Å from it. Nearest to the guest are 4 O at 1.92 to 2.07 Å."}}, "hops": [{"hop": 1, "between": ["B", "A"], "largest_moves": "Zn by 0.6 Å", "r2SCAN_energies_along_it_eV": [0.1, 0.06, 0.05, 0.02, 0.0]}, {"hop": 2, "between": ["B", "C"], "largest_moves": "Co by 1.9 Å and Zn by 1.6 Å", "r2SCAN_energies_along_it_eV": [0.1, 0.21, 0.49, 0.56, 0.48, 0.31, 0.2], "is_the_highest": true, "its_moments_or_occupations_change_on_the_way": true}], "a_sequence_of_hops_that_repeats": [1, 2, 2, 1], "at_the_highest_saddle": "Nearest to the guest are 3 O at 1.86 to 1.94 Å."}, "other_spins_with_energies_over_this_lowest_form": [{"unpaired_electrons": 1, "lowest_form_eV": {"r2SCAN_in_the_smaller_cell": 0.56}, "top_of_its_path_eV": {"r2SCAN_in_the_smaller_cell": 1.26}}], "r2SCAN_as_relaxed_by_sites_in_the_supercell_eV": {"96": 0.55, "300": 0.56, "96, for the larger cell's form and saddle": 0.55}, "structures": {"about": "The cells are the host's r²SCAN ones. The atoms are those within 4.5 Å of the guest, in Å from it, as r²SCAN relaxed them. The saddle needn't lie beside the lowest form.", "space_group": "P6_3mc (186)", "conventional_cell_ang": [[3.235, 0.0, 0.0], [-1.618, 2.802, 0.0], [0.0, 0.0, 5.211]], "supercell_ang": [[0.0, 0.0, -15.634], [8.088, -14.008, 0.0], [-8.088, -14.008, 0.0]], "lowest_form": ["Co 0.00 0.00 0.00", "O 0.00 1.78 1.01", "O -1.54 -0.89 1.01", "O 1.54 -0.89 1.01", "O 0.00 -1.77 -1.44", "O -1.54 0.89 -1.44", "O 1.54 0.89 -1.44", "Zn -1.86 -1.07 -1.10", "Zn 0.00 2.15 -1.10", "Zn 1.86 -1.07 -1.10", "Zn -1.72 0.99 1.82", "Zn 0.00 -1.99 1.82", "Zn 1.72 1.00 1.82", "Zn 0.00 -3.74 -0.89", "Zn -3.24 1.87 -0.89", "Zn 3.24 1.87 -0.89", "O -3.26 1.88 1.08", "O 0.00 -3.76 1.08", "O 3.26 1.88 1.08", "Zn -1.62 0.94 -3.50", "Zn 0.00 -1.87 -3.50", "Zn 1.62 0.94 -3.50", "Zn 0.00 3.73 1.69", "Zn -3.23 -1.87 1.69", "Zn 3.23 -1.87 1.69", "O -1.62 0.93 3.73", "O 0.00 -1.87 3.73", "O 1.62 0.93 3.73", "O -3.40 -1.96 -1.60", "O 0.00 3.93 -1.60", "O 3.40 -1.96 -1.60", "O -1.63 -0.94 -4.06", "O 0.00 1.89 -4.06", "O 1.64 -0.94 -4.06"], "highest_saddle": ["Co 0.00 0.00 0.00", "O 1.58 0.16 0.98", "O -1.76 0.32 0.57", "O -0.06 -0.67 -1.81", "Zn 0.52 -1.24 2.00", "Zn -1.99 0.37 -1.48", "Zn 1.73 0.27 -1.93", "O 0.03 -2.56 0.73", "Zn -0.02 -2.64 -1.28", "O -0.01 2.95 0.73", "Zn 1.63 2.12 1.46", "Zn -1.69 2.14 1.39", "O 1.59 2.15 -1.92", "Zn -0.04 3.05 -1.25", "O -1.67 2.18 -1.93", "Zn -3.25 -0.72 1.35", "Zn 3.32 -0.75 1.40", "O 0.03 -0.75 3.70", "O 3.29 -0.77 -1.92", "O -3.39 -0.78 -1.94", "Zn -0.09 -0.72 -3.94", "Zn -1.64 -3.52 1.38", "O 3.22 -2.59 0.75", "O -3.23 -2.58 0.73", "Zn 1.67 -3.63 1.35", "O -1.63 2.07 3.35", "O 1.60 -3.52 -1.86", "O -1.65 -3.51 -1.86", "O 1.61 2.09 3.41", "Zn 3.23 -2.62 -1.24", "Zn -1.66 0.23 4.04", "Zn -3.29 -2.62 -1.24", "O 3.21 3.00 0.75", "Zn 1.69 0.29 4.15"]}, "warnings_in_any_run_including_those_set_aside": {"cutoff_below_recommended": "The cutoff of 420 eV is below the recommended 500 eV.", "changed_orbitals": "An atom's p, d or f electrons moved to other orbitals or atoms between two SCF runs.", "changed_spin": "The magnetic moment of an atom or the cell changed by 0.5 Bohr magnetons between two SCF runs.", "neb_electronic_states": "The barrier may be based on energies from two different electronic states.", "barrier_in_doubt": "The path is highest at an end point, so it has no barrier, to the accuracy of force_tolerance.", "neb_end_point": "The last end point is at least 0.100 eV higher than another geometry on the same side of the energy maximum, so the barrier from this end point is underestimated.", "band_order_not_read": "Two electronic states cross at the path's highest point."}, "run_times": ["a first look at one charge, with several r²SCAN relaxations side by side, in our DFT code (97 atoms): 941 s on 16 vCPUs (AMD EPYC).", "a stretch of the search, which is many r²SCAN relaxations and elastic bands, in our DFT code, 11 runs (97 atoms): 6,436 to 10,008 s each on 16 vCPUs (AMD EPYC, Intel Xeon).", "r²SCAN single point, in our DFT code, 6 runs (97 atoms): 34 to 59 s each on 16 vCPUs (AMD EPYC, Intel Xeon).", "a stretch of the search, which is many r²SCAN relaxations and elastic bands, in our DFT code, 5 runs (301 atoms): 781 to 12,244 s each on 32 vCPUs (AMD EPYC).", "r²SCAN single point, at the higher cutoff and on the finer mesh, in our DFT code, 4 runs (301 atoms): 656 to 1,649 s each on 16 vCPUs (AMD EPYC).", "r²SCAN single point, at the higher cutoff and on the finer mesh, in our DFT code, 4 runs (301 atoms): 666 to 1,086 s each on 32 vCPUs (AMD EPYC).", "relaxations in r²SCAN and then in HSE06, in our DFT code, 3 runs (97 atoms): 295 to 479 s each on 16 vCPUs (AMD EPYC).", "elastic bands in r²SCAN and then in HSE06, with their ends' relaxations, in our DFT code (97 atoms): 2,239 s on 16 vCPUs (AMD EPYC).", "HSE06 single point, in our DFT code (97 atoms): 255 s on 16 vCPUs (AMD EPYC)."]}